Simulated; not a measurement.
{"material": "amorphous Al₆₅Ti₁₉Hf₁₆ oxide", "nominal_atomic_percent": {"Al": 24.3, "Hf": 5.98, "O": 62.62, "Ti": 7.1}, "how_its_cells_were_made": "The learned potential PET-MAD-S 1.6 cooled 6 melts of about 99 atoms (starting temperature 2700 to 3400 K) at 60 to 74 K/ps, with its pressure corrected to DFT's, to 45% of their starting temperature, and then to 300 K in a few ps. VASP, in r²SCAN+rVV10 without spin, then relaxed each glass's atoms and volume at 0 K. Springs kept the hot anions from pairing. So fast a quench leaves more disorder than a real glass has, and the composition may really crystallise or unmix.", "cell": "Number 1 of 6. One cell's values scatter about the glass's.", "atoms_in_the_cell": {"Al": 24, "Hf": 6, "O": 62, "Ti": 7}, "structure": {"method": "A learned potential's quench, last relaxed in r²SCAN+rVV10 by our DFT code.", "cubic_cell_side_angstrom": 10.22, "positions_angstrom": {"Al": [[0.13, 6.43, 2.06], [7.41, 9.29, 5.07], [6.59, 1.94, 9.09], [0.96, 2.94, 5.28], [2.48, 8.86, 2.41], [1.14, 0.84, 7.15], [5.54, 8.97, 2.73], [0.77, 6.82, 7.65], [7.47, 6.53, 7.47], [7.95, 2.46, 3.24], [6.62, 4.9, 10.1], [6.25, 6.63, 5.0], [4.18, 6.25, 7.27], [2.76, 8.1, 9.7], [4.22, 6.23, 1.53], [8.69, 8.98, 7.83], [0.44, 9.97, 4.65], [0.77, 1.55, 2.27], [4.69, 9.93, 10.2], [8.55, 9.93, 2.76], [10.18, 8.37, 0.23], [9.58, 1.28, 9.64], [7.58, 9.57, 0.09], [7.45, 5.36, 2.42]], "Hf": [[2.48, 4.56, 9.61], [2.26, 6.38, 4.97], [9.26, 5.35, 4.79], [5.47, 1.43, 4.55], [5.61, 9.08, 7.53], [9.46, 4.84, 9.78]], "O": [[2.02, 2.57, 1.36], [2.93, 2.7, 9.03], [2.51, 6.76, 7.04], [6.0, 0.04, 5.85], [2.92, 9.53, 0.67], [1.08, 2.92, 3.52], [1.1, 4.99, 1.12], [5.69, 6.75, 7.91], [6.99, 7.97, 6.29], [4.13, 7.9, 2.18], [1.44, 0.1, 3.18], [4.11, 8.55, 6.25], [9.54, 6.69, 0.44], [3.68, 1.21, 5.78], [0.91, 5.56, 3.54], [9.95, 2.99, 9.93], [3.27, 6.46, 10.18], [2.39, 8.2, 4.14], [5.49, 0.6, 8.77], [6.08, 5.25, 3.7], [7.7, 5.25, 8.73], [3.76, 4.36, 1.1], [5.85, 3.3, 10.01], [1.77, 2.47, 6.79], [4.25, 1.31, 0.73], [9.44, 9.58, 9.29], [6.31, 2.41, 2.53], [1.08, 7.94, 1.69], [0.11, 1.33, 5.35], [5.96, 5.9, 1.18], [2.06, 0.37, 8.58], [9.68, 3.69, 5.86], [0.87, 5.24, 8.55], [9.86, 1.42, 7.88], [4.23, 8.7, 8.98], [4.55, 6.09, 5.5], [9.2, 1.36, 2.62], [3.36, 5.56, 3.16], [7.98, 4.51, 0.95], [8.42, 10.09, 6.5], [2.65, 4.21, 5.38], [6.4, 7.96, 3.91], [9.16, 9.17, 4.22], [7.57, 5.7, 5.84], [8.41, 4.09, 3.41], [7.19, 8.73, 8.79], [9.17, 7.28, 7.71], [6.02, 9.4, 1.01], [1.16, 7.93, 9.08], [0.43, 6.46, 5.84], [3.79, 4.64, 7.91], [1.49, 9.65, 6.06], [6.93, 0.01, 3.41], [7.49, 2.02, 4.9], [5.07, 3.26, 5.7], [8.72, 9.02, 1.32], [8.77, 6.46, 3.01], [0.63, 0.71, 0.63], [7.4, 2.45, 7.64], [4.33, 10.08, 3.6], [7.81, 1.12, 10.09], [4.01, 3.0, 3.25]], "Ti": [[8.61, 1.91, 6.46], [2.1, 4.14, 2.48], [4.85, 2.81, 1.45], [3.28, 9.66, 5.22], [3.47, 3.07, 6.84], [2.34, 1.21, 10.11], [4.55, 4.44, 4.34]]}}, "density": {"method": "The volume that VASP's r²SCAN+rVV10 gave after the learned potential's quench.", "known_error": "It was 4% from the measured density (root mean square) in 45 oxide glasses and dense films.", "g_per_cm3": 4.74}, "thermal_conductivity": {"method": "Calculated by the harmonic theory of Allen and Feldman, in r²SCAN+rVV10 without spin, by our plane-wave PAW DFT code. That relaxed the cell's atoms again at its volume, to 0.003 eV/Å, and found its force constants by perturbation theory, at 500 eV and Γ. They were interpolated to 4×4×4 wavevectors, with the long-ranged forces of the Born charges. A mode's diffusivity sums its couplings to the others by the heat flux, and we gave that sum's delta function a Gaussian's standard deviation of 1.4 meV, which is four spacings of the lower half of the modes. The modes have Bose–Einstein statistics, and the structure is frozen at every temperature. Anharmonicity, the long free paths of sound waves, any electrons' heat and a film's interfaces are left out.", "known_error": "It usually reads low, and it failed its check on films. For about 55 bulk oxide glasses at room temperature, it gave a median 0.8 of the measured value, and 0.65 to 1.1 for eight in ten. About a quarter of those were measured as diffusivities, which we multiplied by our own heat capacities. For 19 oxide and nitride films the median was 0.8 too, but that range was 0.5 to 1.6, and it predicted the changes between one laboratory's films no better than assuming none. In–Zn and In–Ga–Zn oxides read 0.45 to 0.75, and no oxide of Hf or Zr could be checked. Other temperatures are nearly unchecked, and the cold values can be much lower still, as Si₃N₄'s was at 100 K.", "at_300_k_w_per_m_k": 1.14, "along_x_y_and_z_at_300_k_w_per_m_k": [1.16, 1.07, 1.18], "by_temperature_w_per_m_k": {"100 K": 0.408, "150 K": 0.662, "200 K": 0.868, "250 K": 1.02, "300 K": 1.14, "400 K": 1.29, "500 K": 1.37, "600 K": 1.42}}, "dielectric_response": {"method": "Perturbation theory in r²SCAN+rVV10 by our DFT code, on a shifted 2×2×2 mesh, with the ions' part from the harmonic modes at Γ. One soft mode can dominate that part in a cell.", "known_error": "These weren't themselves checked against measurements. In 356 oxide cells both constants were a median 2% above those of a method in VASP, whose static constant erred by about 25% against measured oxides. That one was 1.6 to 1.8 times too high for five of nine films with much La or Zr, and only 0.4 to 0.6 of the four highest measured constants, those of Nb₂O₅, SrTa₂O₆, LaLuO₃ and a bismuth borate.", "electronic_dielectric_constant": 3.73, "static_dielectric_constant": 14.8, "mean_born_charges_e": {"Al": 2.99, "Hf": 4.74, "O": -2.12, "Ti": 4.49}}, "run_times": ["r²SCAN+rVV10 relaxation, perturbation theory with a field and Allen–Feldman sums in our DFT code (99 atoms): 440 s on 16 vCPUs (AMD EPYC)."]}